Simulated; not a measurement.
{"formula": "InF3", "space_group": "R-3c", "property": "dielectric response", "method": {"name": "r²SCAN perturbation theory, at 0 K", "program": "dft", "known_error": "In our tests against measurements, in r²SCAN, electronic permittivities of main-group and closed-shell compounds were typically 4% too high (65 crystals), and static ones under 20 were 4% off (85, mostly measured at room temperature)."}, "notes": ["The indices and the reflectance, at normal incidence, hold well below the gap and above the vibrations, and the polarisability is by Clausius and Mossotti's relation. A single permittivity is a mean over directions, and the single index and the reflectance follow from the mean electronic permittivity. The principal indices are listed lowest first, and the birefringence is their spread.", "Tensors have x along a and y in the plane of a and b, and a Born tensor is that of the atom at its site's listed position, with a row for each direction of the field.", "The listed frequencies are harmonic, at Γ and transverse, with each degenerate set given once. Stability away from Γ wasn't calculated.", "The remaining notes are on the crystal's structure and ground state.", "The gap of a halide in r²SCAN is typically 25 to 35% too narrow, by our tests."], "values": {"static_permittivity": 6.06, "electronic_permittivity": 2.23, "ionic_permittivity": 3.83, "refractive_index": 1.49, "principal_refractive_indices": [1.486, 1.486, 1.503], "birefringence": 0.016, "reflectance_below_the_gap": 0.039, "electronic_polarisability_Å3_per_formula_unit": 4.09, "static_permittivity_tensor": [[5.84, 0, 0], [0, 5.84, 0], [0, 0, 6.49]], "electronic_permittivity_tensor": [[2.21, 0, 0], [0, 2.21, 0], [0, 0, 2.26]], "born_charges_e": [{"site": "In", "mean": 3.25, "tensor": [[3.2, -0.28, 0], [0.28, 3.2, 0], [0, 0, 3.37]]}, {"site": "F", "mean": -1.08, "tensor": [[-0.76, 0, 0], [0, -1.37, -0.54], [0, -0.52, -1.12]]}], "infrared_active_frequencies_cm-1": [121, 152, 156, 299, 514, 517], "permittivity_that_each_adds": [1.02, 0.55, 1.16, 0.47, 0.25, 0.37], "other_optical_frequencies_cm-1": [118, 158, 226, 226, 268, 311, 414, 597], "highest_polar_longitudinal_frequency_cm-1": 603}, "measured": ["Measured: refractive index 1.453 (at 589 nm).", "Measured: refractive index 1.453 (at 589 nm, only one index listed)."], "structure": {"cell": {"a": 5.296, "c": 14.602}, "sites": [["In", "6b", 0, 0, 0], ["F", "18e", 0.3671, 0, 0.25]], "relaxed_in": "r²SCAN", "starting_structure": "a measured one from the Crystallography Open Database"}, "ground_state": {"method": "r²SCAN", "program": "dft", "energy_above_hull_meV_per_atom": 0, "magnetic_order": "none"}, "notes_on_the_results": {"notes": ["Of the 3.83 that the ions add to the mean permittivity, 1.16 comes from the vibration at 156 cm⁻¹ (kinetic energy 78% F and 22% In), 1.02 from that at 121 cm⁻¹ (93% F) and 0.55 from that at 152 cm⁻¹ (65% In and 35% F). The polar vibrations' mean frequency, weighted by what each adds and taken over inverse squares, is 161 cm⁻¹.", "The lowest optical vibration's kinetic energy is 100% F, and the highest one's 100% F.", "The structure's symmetry forbids piezoelectricity."]}, "run_times": {"this_property": ["r²SCAN DFPT Γ-point phonons, permittivity and Born charges with their ground state (8 atoms, 108 k-points): 34 s on 16 vCPUs (AMD EPYC)."]}}